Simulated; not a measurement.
{"formula": "FeAlTeO6", "space_group": "P-31c", "property": "effective masses", "method": {"name": "r²SCAN+U without spin–orbit coupling or phonons, as the bare bands' conductivity masses, averaged over each edge's carriers at 300 K", "program": "The DFT code and BoltzTraP2 26.3.1"}, "notes": ["A carrier's mass is the harmonic mean over directions.", "The distance to the next band is the least at one k-point, among the states within 0.1 eV of the edge.", "The moments are held in their order, which a real crystal may have lost at 300 K. Another order, even of nearly the same energy, can halve or double a heavy mass.", "These masses can depend strongly on the U, and with the same U two codes differed by a quarter in one of our tests. Real carriers in such a crystal may hop as small polarons, which are left out.", "The remaining notes are on the crystal's structure and ground state.", "In our tests on oxides, the gap in r²SCAN with a U missed measured ones by 0.5 eV on average, and was about as often too wide as too narrow.", "r²SCAN+U can choose the wrong magnetic order, or give one to a crystal that really has none."], "caution": "Some of these results are doubtful; see the notes after them.", "structure": {"cell": {"a": 4.926, "c": 8.771}, "sites": [["Fe", "2b", 0, 0, 0], ["Al", "2c", "1/3", "2/3", 0.25], ["Te", "2d", "2/3", "1/3", 0.25], ["O", "12i", 0.0036, 0.3493, 0.1323]], "relaxed_in": "r²SCAN+U (U = 2.5 eV on Fe)", "starting_structure": "a calculated one from the Alexandria database"}, "values": {"electron_mass_mₑ": 6.2, "electron_masses_by_direction_mₑ": {"in the ab plane": 4.4, "along c": 44}, "electron_density_of_states_mass_mₑ": 13, "effective_density_of_conduction_states_at_300_K_per_cm3": 1.1e+21, "conduction_bottom_at": "L", "distance_to_the_next_conduction_band_of_its_spin_eV": 0.0, "hole_mass_mₑ": 3.2, "hole_masses_by_direction_mₑ": {"in the ab plane": 4.9, "along c": 1.9}, "hole_density_of_states_mass_mₑ": 8.3, "effective_density_of_valence_states_at_300_K_per_cm3": 6e+20, "valence_top_at": "L", "distance_to_the_next_valence_band_of_its_spin_eV": 0.02}, "ground_state": {"method": "r²SCAN+U", "program": "dft", "energy_above_hull_meV_per_atom": 70, "magnetic_order": "antiferromagnetic"}, "notes_on_the_results": {"on_the_method": {"known_error": "We have no test on magnets or on bands as narrow as its electrons' and holes', whose masses depend strongly on the functional and the U, and whose real carriers often hop as small polarons."}}, "run_times": {"this_property": ["r²SCAN+U single point with band energies, 5 runs (18 atoms, 320 k-points, spin-polarised): from 19 s (bands at 73 k-points) to 55 s (bands at 320 k-points) on 16 vCPUs (AMD EPYC), summing to 3.0 min.", "BoltzTraP2, band interpolation and Boltzmann transport (18 atoms, 16 bands, 583 irreducible k-points): 16 s on 4 vCPUs (AMD EPYC).", "Together these used 49 vCPU-minutes."]}}